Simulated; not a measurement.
{"formula": "NaSmS2", "space_group": "R-3m", "property": "Seebeck coefficient against doping and temperature", "of": {"carriers": "electrons"}, "method": {"name": "Boltzmann equation at a constant relaxation time, on r²SCAN's bands with spin–orbit coupling", "program": "VASP 6.6.1 and BoltzTraP2 26.3.1", "known_error": "In our only tests with gaps over 1 eV in r²SCAN, on three oxides and TiCoSb, whose gaps reach 2.2 eV, it fell short of all 14 measured coefficients, typically by a third."}, "notes": ["The bands are VASP's, with its own PAW files, since our DFT code can't give spin–orbit coupling with the PAW files that we made to hold 4f in the core. So their gap without the coupling can differ from the ground state's.", "BoltzTraP2 interpolated the bands from 250 k-points that symmetry leaves distinct, and misses further points near the edges by about 1 meV.", "Each mass is that of one parabolic band with as many electrons and the same conductivity or Seebeck coefficient.", "The values without an axis are for grains of all orientations side by side.", "While one sign of carrier conducts, the coefficient depends on how the relaxation time changes with energy, and not on its length. The second set of values has scattering in proportion to the density of states, which in doped crystals missed measurements by more, nearly always falling short, and sometimes had the wrong sign.", "The highest power factor is sought among the dopings of 10¹⁷ to 10²¹ per cm³ that give the coefficient the carriers' own sign, and leave the Fermi level within 0.5 eV of the gap.", "Doping only moves the Fermi level in the static crystal's bands, which is crude at 10²¹ per cm³. Phonon drag and polarons are left out, and whether the crystal can be so doped or so heated isn't calculated.", "The remaining notes are on the crystal's structure and ground state.", "Sm is calculated as trivalent, with its 4f electrons held in the core, so their moment and levels are left out. Its PAW file is pslibrary's, regenerated with an added f projector that was set by agreement with VASP.", "Sm's empty 4f level may really lie below the conduction band, and narrow the gap.", "The gap in r²SCAN is usually too narrow, unless a real 4f level lies inside it."], "caution": "The crystal's structure or ground state is in some doubt; see the notes after the results.", "values": {"net_doping_per_cm3": [1e+18, 1e+19, 1e+20, 1e+21], "seebeck_coefficient_microvolt_per_K": {"300 K": [-531, -335, -153, -42], "600 K": [-623, -425, -233, -83], "900 K": [-678, -480, -286, -118]}, "seebeck_coefficient_with_scattering_by_density_of_states_microvolt_per_K": {"300 K": [-480, -285, -114, -22], "600 K": [-571, -374, -185, -46], "900 K": [-623, -425, -232, -71]}, "seebeck_coefficient_by_axis_microvolt_per_K": {"a": {"300 K": [-532, -336, -154, -44], "600 K": [-625, -427, -236, -86], "900 K": [-682, -484, -290, -124]}, "c": {"300 K": [-529, -333, -150, -38], "600 K": [-617, -420, -227, -71], "900 K": [-666, -468, -273, -98]}}, "conductivity_over_relaxation_time_1e18_per_ohm_m_s": {"300 K": [0.052, 0.52, 5.1, 45], "600 K": [0.049, 0.49, 4.9, 44], "900 K": [0.047, 0.47, 4.7, 43]}, "conductivity_over_relaxation_time_by_axis_1e18_per_ohm_m_s": {"a": {"300 K": [0.057, 0.57, 5.6, 51], "600 K": [0.055, 0.55, 5.5, 51], "900 K": [0.053, 0.53, 5.3, 50]}, "c": {"300 K": [0.041, 0.41, 4.0, 32], "600 K": [0.038, 0.38, 3.7, 31], "900 K": [0.035, 0.35, 3.4, 29]}}, "fermi_level_above_the_conduction_band_bottom_eV": {"300 K": [-0.1, -0.03, 0.05, 0.25], "600 K": [-0.25, -0.12, 0.01, 0.24], "900 K": [-0.42, -0.24, -0.05, 0.22]}, "conductivity_mass_in_electron_masses": {"300 K": [0.55, 0.55, 0.56, 0.63], "600 K": [0.57, 0.57, 0.58, 0.64], "900 K": [0.6, 0.6, 0.6, 0.66]}, "seebeck_mass_in_electron_masses": {"300 K": [1.3, 1.3, 1.4, 1.4], "600 K": [1.4, 1.4, 1.4, 1.4], "900 K": [1.4, 1.4, 1.4, 1.5]}, "highest_power_factor_over_relaxation_time_1e10_W_per_m_K2_s": {"300 K": 12, "600 K": 33, "900 K": 60}, "doping_at_that_power_factor_per_cm3": {"300 K": 1e+20, "600 K": 4e+20, "900 K": 8e+20}, "seebeck_coefficient_at_that_power_factor_microvolt_per_K": {"300 K": -135, "600 K": -133, "900 K": -134}, "gap_of_these_bands_eV": 2.53}, "structure": {"cell": {"a": 4.063, "c": 19.901}, "sites": [["Na", "3a", 0, 0, 0], ["Sm", "3b", 0, 0, 0.5], ["S", "6c", 0, 0, 0.2443]], "relaxed_in": "r²SCAN", "starting_structure": "a calculated one from the Materials Project"}, "ground_state": {"method": "r²SCAN", "program": "our DFT code", "energy_above_hull_meV_per_atom": 0, "magnetic_order_without_4f_moments": "none"}, "notes_on_the_results": {"notes": ["The bands have a gap of 2.53 eV, against a gap of 2.58 eV without spin–orbit coupling. The 4f electrons of Sm are held in the core. That leaves out their moments, which would scatter the carriers, and their levels, which may lie in the gap and trap them.", "Within 0.3 eV of their bottom, the conduction bands have minima at the zone-boundary point k = (0, 0.5, 1) (3 valleys). Here k is in the reciprocal axes of the conventional cell. Valleys with a barrier of under 15 meV between them count as one.", "The remaining notes are on the crystal's structure and ground state.", "Learned potentials relaxed some other structures of this formula and put them higher, and DFT didn't calculate them, so one may still be lower."]}, "run_times": {"this_property": ["VASP, r²SCAN single point, 2 runs (4 atoms): 25 s (49 k-points, light settings) and 92 s (242 k-points) on 4 vCPUs (AMD EPYC).", "VASP, r²SCAN single point with band energies (4 atoms, 108 k-points, bands at 77 k-points): 2.0 min on 4 vCPUs (AMD EPYC).", "VASP, r²SCAN+SOC single point with band energies, 3 runs (4 atoms, 108 k-points): from 3.7 min (bands at 58 k-points) to 6.3 min (bands at 160 k-points) on 16 vCPUs (AMD EPYC), summing to 14 min.", "BoltzTraP2, band interpolation and Boltzmann transport (4 atoms, 4 bands, 250 irreducible k-points): 5 s on 4 vCPUs (AMD EPYC).", "BoltzTraP2, band interpolation and search for valleys (4 atoms, 4 bands, 250 irreducible k-points): 4 s on 4 vCPUs (AMD EPYC).", "Together these used 4.1 vCPU-hours."]}}